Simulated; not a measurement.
{"formula": "ZrPtSn", "space_group": "F-43m", "property": "second-order optical susceptibility", "method": {"name": "r²SCAN perturbation theory to third order, for the electrons at low frequency with the ions held", "program": "The DFT code, with our own scripts for the figures over directions", "known_error": "In our tests on CdTe, ZnGeP₂, GaAs and ZnO, whose gaps in r²SCAN are under 1.5 eV, the largest entries were 1.2, 1.2, 1.35 and 3.2 times those measured with infrared light (ZnO's by Zu et al., arXiv:2304.14532), and a smaller entry was far rougher."}, "notes": ["The response has local fields but no excitons, and keeps r²SCAN's own gap, which is about 1.2 eV on its k-mesh, though a mesh can miss the band edges.", "d is half of χ⁽²⁾, in Voigt's notation with x, y and z along a, b and c. Symmetry, and Kleinman's at low frequency, gives the entries that aren't listed, and all change sign in the inverted crystal.", "A powder's d is Kurtz and Perry's root mean square over orientations, which ignores phase matching. The largest d is a size, without its sign.", "A direction in square brackets is a lattice vector's.", "The values leave out spin–orbit coupling.", "The remaining notes are on the crystal's structure and ground state.", "In an intermetallic compound, boride, carbide or silicide of a transition metal, the gap in r²SCAN can be too wide as well as too narrow.", "With spin–orbit coupling a gap in r²SCAN is usually too narrow, so it needn't be nearer the real one than the gap without."], "structure": {"cell": {"a": 6.378}, "sites": [["Zr", "4a", 0, 0, 0], ["Pt", "4c", 0.25, 0.25, 0.25], ["Sn", "4b", 0.5, 0.5, 0.5]], "relaxed_in": "r²SCAN", "starting_structure": "a calculated one from the Materials Project"}, "values": {"powder_d_pm_per_V": 45.0, "largest_d_with_pump_and_harmonic_polarised_alike_pm_per_V": 61.4, "light_polarised_for_that_d": "along [111]", "d_pm_per_V": {"d14": -53.2}, "refractive_index": 3.949, "miller_ratio_pm_per_V": 0.014}, "ground_state": {"method": "r²SCAN", "program": "dft", "energy_above_hull_meV_per_atom": 0, "magnetic_order": "none"}, "notes_on_the_results": {"notes": ["Miller's ratio is the powder's d over the cube of the mean linear susceptibility. The run bounds its own numerical error at 0.02 pm/V in an entry of d."]}, "run_times": {"this_property": ["r²SCAN DFPT Raman tensors and χ⁽²⁾ with their ground state (3 atoms, 5×5×5 k-mesh, 8×8×8 k-mesh for the density and further k-points of its own for the field's response): 17 s on 16 vCPUs (AMD EPYC)."]}}